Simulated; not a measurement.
{"material": "amorphous Hf₂La₂O₇ on GaN", "family": "amorphous insulators on GaN and silicon carbide", "design": {"channel": "GaN", "host": "Hf", "guest": "La", "share": 0.5, "nitrogen": 0}, "what": "one cell of amorphous Hf₂La₂O₇", "formula": "Hf18La18O63", "method": "Quenched from the melt with the learned potential PET-MAD, which also gave the vibrations, and relaxed with its cell in r²SCAN (our DFT code). The gap with vibrations is from one snapshot, so its difference from the gap at rest is noisy. A gap is at Γ. It passes over one filled level for every 20 anions, and up to as many empty ones that are spread over fewer than ten atoms. The optical permittivity is from r²SCAN in VASP.", "check_against_measurements": {"summary": "Barriers for holes were compared with 18 photoemission values from three groups, mostly of simple oxides on GaN. A change of insulator within one group's values was 0.63 eV off, against 1.03 eV for predicting no change, but among the metal oxides alone it was hardly better than predicting no change. Barriers for electrons failed the same check (1.6 eV off, no better than no change), and oxynitrides, the interface's own dipole and the other properties are unchecked.", "properties": {"barrier for holes": {"bar": "missed, with an error in a change of 0.63 eV, where 0.5 was allowed and predicting no change gives 1.03", "least_change_taken_as_resolved": "0.65 eV"}}, "failed": {"barrier for electrons": "an error in a change of 1.63 eV, against a bar of 0.50 and 1.60 for predicting no change"}}, "known_limit": "Against 12 measured cases on GaN and SiC, ten of this method's conduction edges were within about 0.8 eV, as often high as low. MgO's was about 3 eV too low, and that of an oxide of Al and Ti 1.5 eV too high. So a change in the barrier for electrons between insulators was no better than predicting none.", "caveats": ["By our own rule, a cell is partly crystallised if its cations' strongest Bragg peak is over half a perfect crystal's. Glassy ones have 0.15 to 0.4 of it, and some lie between.", "The hybrid's gaps of these glasses can miss those of real films by about 2 eV either way. Silica's is 9.9 eV against a measured 8.9 (Afanas'ev and Stesmans, 2000), and MgO's barriers on GaN are 2.3 eV for holes and 0.1 for electrons, against a measured 1.2 and 2.8 (Supardan and colleagues, 2019)."], "quench_ps": 13.8, "partly_crystallised": false, "density_g_cm3": 7.399, "optical_permittivity_zz": 4.14, "gap_ev": {"r2scan": 4.279, "hse06": 5.334, "dielectric_dependent_pbe0": 6.002, "dielectric_dependent_pbe0_with_vibrations": 5.885}, "cations": {"Hf": {"anions_around": 6.0, "median_bond_angstrom": 2.093}, "La": {"anions_around": 6.944, "median_bond_angstrom": 2.468}}, "largest_force_left_ev_angstrom": 0.045, "structure_from_learned_potential": {"lattice_angstrom": [[11.434, 0.0, 0.0], [0.0, 11.434, 0.0], [0.0, 0.0, 11.434]], "sites_fractional": [["O", 0.5517, 0.6814, 0.2571], ["Hf", 0.0323, 0.0936, 0.8855], ["Hf", 0.2126, 0.7417, 0.2039], ["O", 0.6955, 0.4787, 0.3364], ["O", 0.7421, 0.935, 0.0244], ["O", 0.522, 0.2966, 0.335], ["O", 0.6973, 0.9067, 0.7712], ["Hf", 0.6569, 0.1566, 0.4935], ["O", 0.4755, 0.3654, 0.848], ["O", 0.6663, 0.9783, 0.5273], ["La", 0.9575, 0.6398, 0.6158], ["O", 0.8848, 0.0386, 0.8028], ["O", 0.9284, 0.0079, 0.5086], ["O", 0.1494, 0.0497, 0.4599], ["O", 0.3669, 0.9145, 0.861], ["Hf", 0.2958, 0.9817, 0.3555], ["O", 0.83, 0.6785, 0.0289], ["O", 0.8165, 0.6945, 0.756], ["La", 0.7729, 0.5473, 0.8719], ["O", 0.4043, 0.4755, 0.0472], ["O", 0.2152, 0.5794, 0.486], ["Hf", 0.8019, 0.9675, 0.6436], ["O", 0.8223, 0.2337, 0.4277], ["O", 0.6521, 0.1965, 0.1075], ["La", 0.6645, 0.7588, 0.1071], ["O", 0.3235, 0.412, 0.325], ["O", 0.1605, 0.644, 0.6836], ["O", 0.3014, 0.7802, 0.3508], ["La", 0.2188, 0.7525, 0.8564], ["La", 0.3154, 0.3042, 0.9635], ["Hf", 0.9979, 0.1618, 0.4295], ["La", 0.5805, 0.8479, 0.391], ["O", 0.4309, 0.4136, 0.5811], ["O", 0.187, 0.9323, 0.2265], ["O", 0.38, 0.9155, 0.4997], ["O", 0.4815, 0.1724, 0.5398], ["O", 0.6314, 0.0813, 0.3272], ["Hf", 0.4918, 0.531, 0.9074], ["O", 0.1693, 0.14, 0.9971], ["O", 0.14, 0.3907, 0.0302], ["O", 0.6467, 0.3171, 0.5979], ["La", 0.3709, 0.02, 0.6915], ["Hf", 0.2645, 0.7544, 0.5238], ["O", 0.5308, 0.1267, 0.7752], ["La", 0.5081, 0.4872, 0.2224], ["La", 0.3031, 0.9837, 0.0425], ["Hf", 0.1565, 0.2615, 0.6807], ["O", 0.3983, 0.6672, 0.5976], ["La", 0.9789, 0.5705, 0.1318], ["La", 0.975, 0.8787, 0.3244], ["O", 0.9451, 0.4883, 0.7493], ["Hf", 0.3744, 0.2948, 0.4452], ["O", 0.1332, 0.0807, 0.7195], ["O", 0.4084, 0.1663, 0.0802], ["La", 0.7843, 0.0562, 0.1853], ["La", 0.6908, 0.0894, 0.8859], ["O", 0.9807, 0.5223, 0.3495], ["O", 0.5845, 0.6812, 0.9323], ["O", 0.9705, 0.0808, 0.271], ["O", 0.0663, 0.3027, 0.3417], ["La", 0.5741, 0.75, 0.73], ["Hf", 0.8455, 0.4077, 0.3688], ["O", 0.9507, 0.8559, 0.6776], ["La", 0.8891, 0.8337, 0.8934], ["O", 0.4355, 0.977, 0.2378], ["Hf", 0.1584, 0.4645, 0.3687], ["O", 0.6447, 0.7242, 0.5411], ["La", 0.6201, 0.5223, 0.5321], ["Hf", 0.759, 0.3305, 0.0472], ["O", 0.3261, 0.2207, 0.7155], ["Hf", 0.2925, 0.5252, 0.6511], ["Hf", 0.0799, 0.9485, 0.604], ["Hf", 0.4965, 0.1515, 0.2308], ["O", 0.3387, 0.1549, 0.3368], ["O", 0.7557, 0.1337, 0.6464], ["O", 0.0678, 0.6187, 0.9361], ["O", 0.0381, 0.7567, 0.1836], ["Hf", 0.0594, 0.4519, 0.8818], ["O", 0.2249, 0.866, 0.6624], ["O", 0.177, 0.5703, 0.2272], ["La", 0.8449, 0.3138, 0.6831], ["O", 0.0109, 0.2462, 0.582], ["O", 0.0888, 0.807, 0.4837], ["O", 0.2887, 0.7731, 0.0568], ["O", 0.2028, 0.4154, 0.7699], ["Hf", 0.5033, 0.2811, 0.6992], ["O", 0.7684, 0.8643, 0.2748], ["O", 0.605, 0.5423, 0.7459], ["O", 0.9081, 0.4281, 0.9846], ["O", 0.038, 0.2682, 0.8189], ["O", 0.9124, 0.1474, 0.0205], ["O", 0.7422, 0.2928, 0.8745], ["O", 0.8281, 0.4741, 0.5381], ["La", 0.0484, 0.2418, 0.139], ["O", 0.6497, 0.4644, 0.045], ["O", 0.8626, 0.3457, 0.1956], ["O", 0.0782, 0.923, 0.9151], ["O", 0.3615, 0.5939, 0.8124], ["O", 0.2182, 0.3509, 0.5305]]}, "structure_after_r2scan": {"lattice_angstrom": [[11.285, -0.059, 0.298], [-0.059, 11.682, -0.079], [0.298, -0.079, 11.45]], "sites_fractional": [["O", 0.5607, 0.6813, 0.267], ["Hf", 0.0314, 0.094, 0.883], ["Hf", 0.2181, 0.7428, 0.2016], ["O", 0.6961, 0.4711, 0.3466], ["O", 0.7336, 0.941, 0.0253], ["O", 0.5192, 0.3003, 0.3185], ["O", 0.6906, 0.9085, 0.7759], ["Hf", 0.6615, 0.1539, 0.4976], ["O", 0.4657, 0.3751, 0.8379], ["O", 0.6673, 0.9806, 0.5313], ["La", 0.9509, 0.6392, 0.6241], ["O", 0.881, 0.0413, 0.8053], ["O", 0.9296, 0.0103, 0.5125], ["O", 0.1516, 0.0442, 0.4576], ["O", 0.3731, 0.9104, 0.8505], ["Hf", 0.3045, 0.9776, 0.3527], ["O", 0.8228, 0.6848, 0.0345], ["O", 0.811, 0.6929, 0.7696], ["La", 0.7647, 0.5454, 0.8886], ["O", 0.4067, 0.4725, 0.046], ["O", 0.2068, 0.5798, 0.4788], ["Hf", 0.799, 0.9733, 0.6472], ["O", 0.8284, 0.231, 0.4377], ["O", 0.6526, 0.185, 0.1024], ["La", 0.6521, 0.7696, 0.1094], ["O", 0.3242, 0.4097, 0.3184], ["O", 0.1569, 0.6477, 0.6775], ["O", 0.3042, 0.7811, 0.3472], ["La", 0.212, 0.7553, 0.8524], ["La", 0.3223, 0.2984, 0.9685], ["Hf", 0.0054, 0.1604, 0.4296], ["La", 0.5873, 0.8397, 0.4032], ["O", 0.4332, 0.4143, 0.575], ["O", 0.1949, 0.9298, 0.2259], ["O", 0.3854, 0.9144, 0.4952], ["O", 0.4831, 0.1776, 0.5353], ["O", 0.6345, 0.092, 0.3307], ["Hf", 0.4717, 0.538, 0.8968], ["O", 0.1715, 0.1351, 0.9909], ["O", 0.1427, 0.386, 0.0254], ["O", 0.6492, 0.3178, 0.5973], ["La", 0.3691, 0.0215, 0.6875], ["Hf", 0.2628, 0.7525, 0.5206], ["O", 0.5199, 0.1373, 0.7797], ["La", 0.515, 0.4876, 0.2188], ["La", 0.3039, 0.9834, 0.0393], ["Hf", 0.1562, 0.2639, 0.6798], ["O", 0.3976, 0.6617, 0.581], ["La", 0.9768, 0.5804, 0.1313], ["La", 0.9784, 0.884, 0.328], ["O", 0.9406, 0.4865, 0.7588], ["Hf", 0.3765, 0.2963, 0.4367], ["O", 0.1321, 0.081, 0.715], ["O", 0.4077, 0.1618, 0.081], ["La", 0.7882, 0.0556, 0.1858], ["La", 0.6798, 0.0962, 0.8878], ["O", 0.9798, 0.5092, 0.3318], ["O", 0.5759, 0.6729, 0.9438], ["O", 0.9762, 0.0805, 0.2719], ["O", 0.0755, 0.2986, 0.3421], ["La", 0.575, 0.7515, 0.7395], ["Hf", 0.8451, 0.3992, 0.3712], ["O", 0.9414, 0.8577, 0.6765], ["La", 0.8778, 0.8404, 0.8927], ["O", 0.4456, 0.9771, 0.2303], ["Hf", 0.1598, 0.4669, 0.3589], ["O", 0.6561, 0.7262, 0.5507], ["La", 0.6217, 0.5253, 0.5374], ["Hf", 0.7688, 0.3197, 0.0518], ["O", 0.3222, 0.2201, 0.7095], ["Hf", 0.2853, 0.5239, 0.6352], ["Hf", 0.0787, 0.9474, 0.6031], ["Hf", 0.5025, 0.1505, 0.226], ["O", 0.3433, 0.1504, 0.3424], ["O", 0.7489, 0.1346, 0.6567], ["O", 0.0736, 0.6125, 0.9382], ["O", 0.0426, 0.7572, 0.189], ["Hf", 0.0599, 0.4491, 0.8832], ["O", 0.2221, 0.8661, 0.6591], ["O", 0.1845, 0.5747, 0.2231], ["La", 0.8437, 0.3149, 0.6826], ["O", 0.0143, 0.2423, 0.583], ["O", 0.0869, 0.8069, 0.4838], ["O", 0.2921, 0.7752, 0.0496], ["O", 0.2014, 0.4193, 0.762], ["Hf", 0.4967, 0.2831, 0.6936], ["O", 0.7706, 0.8692, 0.2762], ["O", 0.6037, 0.5464, 0.751], ["O", 0.9091, 0.4298, 0.9956], ["O", 0.038, 0.2682, 0.8217], ["O", 0.9118, 0.153, 0.0209], ["O", 0.7455, 0.2931, 0.878], ["O", 0.8356, 0.4756, 0.539], ["La", 0.0501, 0.243, 0.1396], ["O", 0.6636, 0.451, 0.068], ["O", 0.8586, 0.3202, 0.2047], ["O", 0.0706, 0.9249, 0.911], ["O", 0.3528, 0.6038, 0.8024], ["O", 0.2196, 0.3598, 0.5312]]}, "run_times": ["r²SCAN and HSE06 on the channel's crystal in our DFT code (4 atoms): 11 s on 16 vCPUs (Intel Xeon).", "melt, quench and vibrations of the glass with PET-MAD, 6 runs (99 atoms): 818 to 2,254 s each on 4 vCPUs (AMD EPYC, Intel Xeon).", "r²SCAN relaxation of the glass in our DFT code, 6 runs (99 atoms): 129 to 934 s each on 16 vCPUs (AMD EPYC, Intel Xeon).", "levels of the glass in our DFT code, once with HSE06 and twice with dielectric-dependent PBE0, 6 runs (99 atoms): 466 to 1,230 s each on 16 vCPUs (AMD EPYC, Intel Xeon).", "melt and quench of the insulator on the channel with PET-MAD, 10 runs (276 atoms): 660 to 1,220 s each on 16 vCPUs (AMD EPYC, Intel Xeon).", "r²SCAN relaxation of the stack in our DFT code, 10 runs (366 atoms): 418 to 2,090 s each on 16 vCPUs (AMD EPYC, Intel Xeon)."]}